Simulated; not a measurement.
{"formula": "Ba2BiIrO6", "space_group": "P-1", "property": "Raman spectrum", "method": {"name": "harmonic modes at Γ, from force constants by displacements in r²SCAN", "program": "The DFT code, with our own scripts for the modes and their symmetries", "known_error": "In our tests on 11 magnets with a gap, ten of them with a U, half of 62 measured Raman lines were met within 1.2%, and nine in ten within 3.8%."}, "notes": ["Only a few kinds of bond are examined in naming a mode's motion, so it may also stretch others.", "Scattering by magnons is left out.", "Wavevectors q are in the reciprocal axes of the conventional cell.", "The vibrations are calculated without spin–orbit coupling, which can shift them with such heavy atoms.", "The remaining notes are on the crystal's structure and ground state.", "The crystal's structure is within 0.1 Å of space group R-3.", "The magnetic orders were compared without spin–orbit coupling, which is strong on Ir, and can change which is lowest.", "r²SCAN can choose the wrong magnetic order, or give one to a crystal that really has none."], "caution": "Some of these results are doubtful; see the notes after them.", "structure": {"cell": {"a": 5.953, "b": 5.959, "c": 5.962, "alpha": 60.95, "beta": 60.95, "gamma": 60.96}, "sites": [["Ba", "2i", 0.2514, 0.2514, 0.2515], ["Bi", "1a", 0, 0, 0], ["Ir", "1h", 0.5, 0.5, 0.5], ["O", "2i", 0.2287, 0.3105, 0.7301], ["O", "2i", 0.265, 0.7761, 0.687], ["O", "2i", 0.3132, 0.7272, 0.2241]], "relaxed_in": "r²SCAN", "starting_structure": "a calculated one from the Materials Project"}, "values": {"lines_allowed_by_symmetry": 12, "strongest_line_cm-1": null, "strongest_line_percent_of_area": null, "strongest_line_efficiency_1e-9_per_cm_per_sr": null, "total_efficiency_1e-9_per_cm_per_sr": null, "lines": [{"frequency_cm-1": 58, "symmetry": "Ag", "kinetic_energy_and_motion": "O 93%; turns IrO₆ groups"}, {"frequency_cm-1": 66, "symmetry": "Ag", "kinetic_energy_and_motion": "O 93%; turns IrO₆ groups"}, {"frequency_cm-1": 98, "symmetry": "Ag", "kinetic_energy_and_motion": "Ba 99%"}, {"frequency_cm-1": 107, "symmetry": "Ag", "kinetic_energy_and_motion": "Ba 92%"}, {"frequency_cm-1": 109, "symmetry": "Ag", "kinetic_energy_and_motion": "Ba 93%"}, {"frequency_cm-1": 144, "symmetry": "Ag", "kinetic_energy_and_motion": "O 99%; turns IrO₆ groups"}, {"frequency_cm-1": 285, "symmetry": "Ag", "kinetic_energy_and_motion": "O 100%; bends IrO₆ groups"}, {"frequency_cm-1": 312, "symmetry": "Ag", "kinetic_energy_and_motion": "O 100%; bends IrO₆ groups"}, {"frequency_cm-1": 322, "symmetry": "Ag", "kinetic_energy_and_motion": "O 100%; bends IrO₆ groups"}, {"frequency_cm-1": 410, "symmetry": "Ag", "kinetic_energy_and_motion": "O 100%; stretches Ir–O antisymmetrically"}, {"frequency_cm-1": 429, "symmetry": "Ag", "kinetic_energy_and_motion": "O 100%; stretches Ir–O antisymmetrically"}, {"frequency_cm-1": 692, "symmetry": "Ag", "kinetic_energy_and_motion": "O 100%; stretches Ir–O symmetrically"}], "optical_modes_by_where_symmetry_allows_them": {"Raman": "12Ag", "infrared": "15Au"}}, "ground_state": {"method": "r²SCAN", "program": "dft", "energy_above_hull_meV_per_atom": 20, "magnetic_order": "antiferromagnetic"}, "notes_on_the_results": {"notes": ["Those differ slightly, which adds to the error of any difference between the runs, and can by itself fail a check.", "The lines' areas aren't calculated. The DFT code gives a magnet's only in a GGA, and in PBEsol without a U this one has no gap, or almost none.", "Its harmonic spectrum, by frozen waves, has a mode of 468i cm⁻¹ at q = (1/2, 1/2, 1/2), so the crystal may distort at 0 K, and all of this is for the undistorted structure. In a magnet with a gap, an imaginary mode of over half the spectrum's highest frequency may mean that the electrons' calculated state is itself unstable, or nearly so, to another order of charges or orbitals. Its size may then be far off, and it needn't show that the real crystal distorts.", "The remaining notes are on the crystal's structure and ground state.", "Without a U, the gap in r²SCAN of a compound with moments on an open d shell can be several times too narrow."]}, "run_times": {"this_property": ["r²SCAN finite-difference Γ-point phonons with their ground state (20 atoms, 126 k-points, spin-polarised): 38 min on 16 vCPUs (AMD EPYC).", "r²SCAN finite-difference Γ-point phonons with their ground state (20 atoms, 500 k-points, spin-polarised): 3.4 h on 16 vCPUs (AMD EPYC).", "PBEsol single point (20 atoms, 32 k-points, spin-polarised): 29 s on 4 vCPUs (AMD EPYC).", "Together these used 65 vCPU-hours."]}}